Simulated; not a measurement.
{"formula": "Sr6AgAu", "space_group": "P-31c", "property": "electric field gradients and quadrupole couplings", "method": {"name": "r²SCAN", "program": "dft", "known_error": "In our tests on 74 crystals, 83 quadrupole couplings of various elements lay typically 10% from the measured ones, and within 25% four times in five, though small ones can be far off."}, "notes": ["The gradients are for atoms at rest. Vzz is the tensor's principal value of largest size. A coupling is the size of eQVzz/h, for the isotope's tabulated quadrupole moment Q (Stone, IAEA, INDC(NDS)-0833, 2021). The gradients are calculated with harder PAW data than usual, which can change the gradients at elements other than Au by about a tenth.", "Spin–orbit coupling is left out, which can move the gradients at and beside Au. In our tests it moved some heavy elements' by next to nothing, and Bi's in Bi₂Se₃ by over half."], "caution": "Some of these results are doubtful; see the notes after them.", "values": {"sites": {"Sr": {"Vzz_1e21_V_per_m2": -4.76, "asymmetry": 0.38, "isotope": "87Sr", "quadrupole_coupling_size_MHz": 35.1, "highest_NQR_line_MHz": 5.79}, "Ag": {"Vzz_1e21_V_per_m2": 0.93, "asymmetry": 0.0}}}, "structure": {"cell": {"a": 7.679, "c": 14.593}, "sites": [["Sr", "12i", 0.0022, 0.3299, 0.624], ["Ag", "2c", "1/3", "2/3", 0.25], ["Au", "2b", 0, 0, 0]], "relaxed_in": "r²SCAN", "starting_structure": "a calculated one from the Alexandria database"}, "ground_state": {"method": "r²SCAN", "program": "dft", "energy_above_hull_meV_per_atom": 21, "magnetic_order": "none"}, "notes_on_the_results": {"notes": ["At Au, a coarser mesh of k-points changes the gradient by 13%.", "By Löwdin's projections, Au's d orbitals hold 9.67 electrons, and dxy + dx²−y² − (dxz + dyz)/2 − dz² is 0.00, with z along the axis of Vzz. These counts move charge from anions to cations, so they compare only between sites with like neighbours, and to about 0.03 electron. A positive imbalance makes Vzz more positive, but uneven p orbitals, which aren't counted, often outweigh it.", "At Sr and Ag, a coarser mesh of k-points may change the gradient by up to a quarter, or by 0.04 × 10²¹ V/m² where it is small."]}, "run_times": {"this_property": ["r²SCAN single point with electric field gradients, 2 runs (16 atoms, 800 eV cutoff): 75 s (150 k-points) and 81 s (324 k-points) on 16 vCPUs.", "r²SCAN single point (16 atoms, 150 k-points): 20 s on 16 vCPUs (AMD EPYC).", "Together these used 47 vCPU-minutes."]}}